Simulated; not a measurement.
{"formula": "Pb3V2O8", "space_group": "C2", "property": "dielectric response", "method": {"name": "r²SCAN perturbation theory, at 0 K", "program": "dft", "known_error": "In our tests of r²SCAN on salts of Pb or Bi, without spin–orbit coupling, the static permittivity was typically 17% from the measured one and up to 68% (12 crystals), and no electronic permittivity under 10 was compared with a measurement."}, "notes": ["r²SCAN can greatly overstate the polar distortion of a salt of Pb or Bi, and the frequencies and the static permittivity may then be well off.", "The indices and the reflectance, at normal incidence, hold well below the gap and above the vibrations, and the polarisability is by Clausius and Mossotti's relation. A single permittivity is a mean over directions, and the single index and the reflectance follow from the mean electronic permittivity. The principal indices are listed lowest first, and the birefringence is their spread.", "Tensors have x along a and y in the plane of a and b, and a Born tensor is that of the atom at its site's listed position, with a row for each direction of the field. An element's sites are numbered in the structure's order.", "The listed frequencies are harmonic, at Γ and transverse, with each degenerate set given once. Stability away from Γ wasn't calculated.", "The static permittivity is for a cell that keeps its shape, so it leaves out any part from a piezoelectric strain.", "The remaining notes are on the crystal's structure and ground state.", "In our tests on thirteen oxides of pentavalent V, the gap in r²SCAN was from 13% narrower than the measured one to 30% wider, and more often wider.", "With spin–orbit coupling a gap in r²SCAN is usually too narrow, so it needn't be nearer the real one than the gap without."], "structure": {"cell": {"a": 9.405, "b": 6.298, "c": 7.483, "beta": 116.19}, "sites": [["Pb", "2a", 0, 0, 0], ["Pb", "4c", 0.2244, 0.946, 0.6187], ["V", "4c", 0.0937, 0.5054, 0.7982], ["O", "4c", 0.026, 0.2868, 0.2933], ["O", "4c", 0.0381, 0.7097, 0.2335], ["O", "4c", 0.2045, 0.5603, 0.6733], ["O", "4c", 0.2249, 0.4579, 0.0392]], "relaxed_in": "r²SCAN", "starting_structure": "a calculated one from the Materials Project"}, "values": {"static_permittivity": 31.5, "electronic_permittivity": 5.0, "ionic_permittivity": 26.5, "refractive_index": 2.24, "principal_refractive_indices": [2.17, 2.197, 2.337], "birefringence": 0.166, "reflectance_below_the_gap": 0.146, "electronic_polarisability_Å3_per_formula_unit": 27.1, "static_permittivity_tensor": [[36.6, 0, -6.6], [0, 28.2, 0], [-6.6, 0, 29.8]], "electronic_permittivity_tensor": [[5.41, 0, 0.17], [0, 4.71, 0], [0.17, 0, 4.88]], "born_charges_e": [{"site": "Pb1", "mean": 3.54, "tensor": [[3.71, 0, -0.22], [0, 3.99, 0], [0.23, 0, 2.93]]}, {"site": "Pb2", "mean": 3.57, "tensor": [[3.48, 0.63, -0.07], [0.39, 3.09, 0.03], [-0.26, -0.38, 4.14]]}, {"site": "V", "mean": 3.76, "tensor": [[4.45, 0.5, 0.33], [0.35, 3.33, -0.43], [0.24, -0.33, 3.5]]}, {"site": "O1", "mean": -2.24, "tensor": [[-2.54, 1.27, -0.79], [0.83, -2.78, 0.31], [-0.56, 0.4, -1.4]]}, {"site": "O2", "mean": -2.25, "tensor": [[-2.24, -1.32, -0.29], [-0.88, -2.97, 0.47], [-0.41, -0.03, -1.53]]}, {"site": "O3", "mean": -2.44, "tensor": [[-3.43, -0.85, 1.45], [-0.7, -1.78, 0.5], [1.2, 0.21, -2.12]]}, {"site": "O4", "mean": -2.17, "tensor": [[-1.57, 0.1, -0.52], [0.12, -0.88, 0.79], [-0.33, 0.47, -4.06]]}], "infrared_active_frequencies_cm-1": [41, 45, 63, 63, 76, 80, 98, 99, 119, 130, 131, 136, 154, 167, 176, 188, 210, 212, 305, 310, 322, 328, 342, 348, 361, 363, 391, 425, 745, 745, 756, 759, 783, 797, 846, 850], "permittivity_that_each_adds": [4.93, 2.43, 1.04, 0.11, 1.68, 0.31, 2.86, 6.01, 1.19, 2.08, 1.35, 0.09, 0.14, 0.3, 0.0, 0.2, 0.01, 0.13, 0.09, 0.03, 0.03, 0.02, 0.0, 0.02, 0.0, 0.03, 0.05, 0.01, 0.37, 0.22, 0.24, 0.16, 0.34, 0.0, 0.0, 0.05], "other_optical_frequencies_cm-1": [], "highest_polar_longitudinal_frequency_cm-1": 901}, "measured": ["Measured on Pb3V2O8 (P21/c): static permittivity 30 (ceramic, 298 K, approximate value)."], "ground_state": {"method": "r²SCAN", "program": "dft", "energy_above_hull_meV_per_atom": 0, "magnetic_order": "none"}, "notes_on_the_results": {"notes": ["Of the 26.5 that the ions add to the mean permittivity, 6.01 comes from the vibration at 99 cm⁻¹ (kinetic energy 45% Pb, 35% O and 21% V), 4.93 from that at 41 cm⁻¹ (86% Pb and 10% O) and 2.86 from that at 98 cm⁻¹ (44% O, 37% Pb and 19% V). The polar vibrations' mean frequency, weighted by what each adds and taken over inverse squares, is 66 cm⁻¹.", "The lowest optical vibration's kinetic energy is 86% Pb and 10% O, and the highest one's 96% O."]}, "run_times": {"this_property": ["r²SCAN DFPT Γ-point phonons, permittivity and Born charges with their ground state (13 atoms, 48 k-points, further k-points of its own for the field's response): 41 s on 16 vCPUs (Intel Xeon).", "r²SCAN DFPT Γ-point phonons with their ground state (13 atoms, 196 k-points): 59 s on 16 vCPUs (AMD EPYC).", "Together these used 27 vCPU-minutes."]}}